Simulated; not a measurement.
{"formula": "Ti2Ga2Al", "space_group": "Cmc2_1", "property": "orbital make-up of the electronic states", "method": {"name": "r²SCAN, with Löwdin's projections of the states", "program": "our DFT code", "known_error": "In our tests on 61 crystals, our DFT code and VASP agreed within 0.05 eV on a centre and 1 point on a share nine times in ten, but another choice of orbitals often changes a share by 10 to 60% of itself, and typically moves a centre by 0.1 eV, or by 0.3 for an early metal's d and 0.7 for a metal's p."}, "notes": ["Our DFT code projects the states on free atoms' orbitals, made orthogonal by Löwdin's method, and our own script averages over energy, so counts and shares are approximate.", "A shell's centre is the mean energy of the middle 80% of its filled states, over all its element's atoms, and its marks are the means around their 10% and 90% points. Its count includes its share of the bonds, so a formally empty shell has one too.", "Energies are from the Fermi level, and states are counted down to −17 eV. A shell may have gaps between its marks, so its centre is a mean and needn't be a level. Weight in a distant band can pull a mark far out, and the centre too.", "Densities of states are of both spins, and are converged to about 5%, except beside narrow peaks and in dips. Those at the Fermi level are averaged over about 0.1 eV, so beside a steep edge they take in its tail.", "The rest of the states lies in shells that aren't named, such as most elements' outer s, or in no orbital, as between the atoms. Most metals' empty p shells aren't projected on, so their neighbours' counts and shares take in part of that weight."], "structure": {"cell": {"a": 3.953, "b": 14.582, "c": 5.483}, "sites": [["Ti", "4a", 0, 0.0836, 0], ["Ti", "4a", 0, 0.2865, 0.2639], ["Ga", "4a", 0, 0.3252, 0.743], ["Ga", "4a", 0, 0.484, 0.2248], ["Al", "4a", 0, 0.1131, 0.5069]], "relaxed_in": "r²SCAN", "starting_structure": "a calculated one from the Alexandria database"}, "values": {"filled_shells": {"Ti 3d": {"electrons_per_atom": 3.0, "centre_eV": -1.54, "lower_mark_eV": -4.6, "upper_mark_eV": -0.3}, "Ga 4s": {"electrons_per_atom": 1.1, "centre_eV": -6.75, "lower_mark_eV": -9.8, "upper_mark_eV": -2.9}, "Ga 4p": {"electrons_per_atom": 2.4, "centre_eV": -3.3, "lower_mark_eV": -7.6, "upper_mark_eV": -1.0}, "Al 3p": {"electrons_per_atom": 2.2, "centre_eV": -3.69, "lower_mark_eV": -8.4, "upper_mark_eV": -1.1}}, "states_at_the_fermi_level_per_eV_per_atom": 0.55, "mean_states_per_eV_per_atom_in_ranges_from_the_fermi_level": {"−1.5 to 0 eV": 0.65, "−0.3 to 0 eV": 0.53, "0 to 0.3 eV": 0.59, "0 to 1.5 eV": 0.68}, "shares_at_the_fermi_level_percent": {"Ti 3d": 78, "Ga 4p": 11, "Al 3p": 5, "Ga 4s": 2, "the rest": 4}, "states_at_the_fermi_level_per_eV_per_atom_of_its_element": {"Ti 3d": 1.07, "Ga 4s": 0.021, "Ga 4p": 0.15, "Al 3p": 0.14}}, "ground_state": {"method": "r²SCAN", "program": "our DFT code", "energy_above_hull_meV_per_atom": 41, "magnetic_order": "none"}, "notes_on_the_results": {"notes": ["Within 1.5 eV of the Fermi level the density of states, per eV and atom and averaged over about 0.1 eV, is highest (0.99) at the upper end of that range. Within 1.5 eV of the Fermi level it is lowest (0.46) at +0.55 eV.", "The remaining notes are on the crystal's structure and ground state.", "Another structure of this formula, one from OQMD in space group P4/m, lies 33 meV per atom below the crystal."]}, "run_times": {"this_property": ["Our DFT code, r²SCAN single point with density of states (10 atoms, 567 k-points, 3,468-point k-mesh for the density of states): 2.8 min on 16 vCPUs (Intel Xeon)."]}}